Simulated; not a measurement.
{"formula": "TiBe12", "space_group": "I4/mmm", "property": "the elastic constants, and the bulk, shear and Young's moduli, in a hybrid", "method": {"name": "small strains in a hybrid, starting from the crystal as relaxed in B3LYP", "program": "dft", "run_in": "B3LYP", "as_run": ["The DFT code strained the relaxed crystal in B3LYP. Its stresses are corrected for a coarse k-mesh by runs of r²SCAN. r²SCAN has next to no gap there, so a second coarse mesh checks that correction. With unscreened exchange a metal's shear constants may be further off."], "in_general": "The crystal is strained slightly along each independent direction, in the hybrid that relaxed it and its own magnetic order. Each cell's atoms are relaxed on a coarse k-mesh, and r²SCAN's change of stress on a fine one corrects for that, except in a magnetic or correlated insulator, or where a strain nearly closes r²SCAN's gap. The moduli are Hill's means at 0 K. The DFT code relaxes the crystal and each strained cell's atoms, and gives the stresses. Our own scripts combine them and fit the constants.", "caveats": ["Those differ slightly, which adds to the error of any difference between the runs, and can by itself fail a check."]}, "caution": "Some of these results are doubtful; see the notes after them.", "structure": {"cell": {"a": 7.313, "c": 4.125}, "sites": [["Ti", "2a", 0, 0, 0], ["Be", "8f", 0.25, 0.25, 0.25], ["Be", "8i", 0.3506, 0, 0], ["Be", "8j", 0.2824, 0.5, 0]], "relaxed_in": "B3LYP", "starting_structure": "a calculated one from the Materials Project"}, "values": {"bulk_modulus_in_GPa": 130, "shear_modulus_in_GPa": 141, "Young's_modulus_in_GPa": 311}, "notes_on_the_results": {"notes": ["The DFT code strained the relaxed crystal in B3LYP. Its stresses are corrected for a coarse k-mesh by runs of r²SCAN. r²SCAN has next to no gap there, so a second coarse mesh checks that correction. With unscreened exchange a metal's shear constants may be further off.", "Elastic constants in GPa (atoms relaxed under strains of about 2%, x along a and y in the plane of a and b): C₁₁ = 362, C₁₂ = 3.9, C₁₃ = 27.8, C₃₃ = 325, C₄₄ = 132, C₆₆ = 119.", "A polycrystal, by Hill's mean: bulk modulus 130 GPa, shear modulus 141 GPa, Young's modulus 311 GPa, Poisson's ratio 0.10.", "With 192 k-points on the coarse mesh in place of 216, the bulk and shear moduli are 130 and 138 GPa, and single strains' stiffnesses move by up to 9%.", "Held at B3LYP's lattice and not its own, and with its atoms relaxed, r²SCAN gives a bulk modulus of 133 GPa and a shear modulus of 148 GPa."], "on_the_method": {"caveats": ["With 192 k-points on the coarse mesh in place of 216, the bulk and shear moduli are 130 and 138 GPa, and single strains' stiffnesses move by up to 9%."]}}, "run_times": {"this_calculation": ["r²SCAN relaxation in a fixed cell for the elastic constants, 5 runs (13 atoms, 14×14×14 k-mesh): from 9 s (3 steps) to 50 s (4 steps) on 16 vCPUs, summing to 2.8 min.", "B3LYP relaxation in a fixed cell for the elastic constants, 4 runs (13 atoms, 6×6×6 k-mesh): from 1.7 min to 3.6 min (both of those: 4 steps) on 16 vCPUs, summing to 10 min.", "r²SCAN single point for the elastic constants, 8 runs (13 atoms): from 15 s (6×6×6 k-mesh) to 23 s (192 k-points) on 4 vCPUs (Intel Xeon), summing to 2.6 min.", "r²SCAN single point for the elastic constants, 4 runs (13 atoms, 14×14×14 k-mesh): 10 to 13 s each on 16 vCPUs, summing to 46 s.", "B3LYP single point for the elastic constants, 4 runs (13 atoms, 192 k-points): 33 s to 2.9 min each on 16 vCPUs, summing to 5.3 min.", "Together these used 5.3 vCPU-hours."]}}